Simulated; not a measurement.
{"formula": "Zn2GeSiN4", "space_group": "I-4", "property": "point defect", "of": {"defect": "N vacancy"}, "method": {"name": "r²SCAN supercell at one k-point, searched from several starting structures in PBEsol, corrected for its size, and set against HSE06's band edges", "program": "VASP 6.6.1, with our DFT code for the band edges and the permittivity, and pydefect 0.10.1 for the correction", "known_error": "Seven anion vacancies' levels were 0.6 eV from measured ones on average; formation energies were 0.5 eV off for Schottky and Frenkel pairs, nearly all in halides, and a like calculation of neutral oxygen vacancies was 0.8 eV off."}, "notes": ["Charges from +3 to −1 were calculated, in a supercell of 80 atoms whose images lie 9.6 Å apart. There, at one mean-value k-point, away from Γ, VASP relaxed 13 defect structures with PBEsol, and then, with r²SCAN, the best at each charge that the defect held. A relaxation stops, often at its first step in the second functional, once it is predicted to gain under 4 meV more in the first or 8 meV in the second, and that gain is counted. One that runs out of steps may have up to 50 meV left. The size correction (after Kumagai and Oba) uses a static permittivity of 9.5 to 9.8 by axis.", "The remaining notes are on the crystal's structure and ground state.", "The gap in r²SCAN is typically 20 to 30% too narrow, by our tests."], "caution": "Some of these results are doubtful; see the notes after them.", "structure": {"cell": {"a": 4.496, "c": 8.515}, "sites": [["Zn", "2a", 0, 0, 0], ["Zn", "2c", 0, 0.5, 0.25], ["Ge", "2b", 0, 0, 0.5], ["Si", "2d", 0, 0.5, 0.75], ["N", "8g", 0.2059, 0.2607, 0.6299]], "relaxed_in": "r²SCAN", "starting_structure": "a calculated one from the Open Quantum Materials Database"}, "values": {"host_band_gap_eV": 4.0, "stable_charges": [3, 2, 1, 0, -1], "transition_levels": [{"charges": "+3/+2", "above_valence_band_eV": 0.59, "below_conduction_band_eV": 3.41}, {"charges": "+2/+1", "above_valence_band_eV": 0.62, "below_conduction_band_eV": 3.38}, {"charges": "+1/0", "above_valence_band_eV": 3.13, "below_conduction_band_eV": 0.87}, {"charges": "0/-1", "above_valence_band_eV": 3.57, "below_conduction_band_eV": 0.43}], "formation_energy_with_fermi_level_at_valence_band_top_eV": {"+3": -0.84, "+2": -0.24, "+1": 0.38, "0": 3.51, "-1": 7.08}, "formation_energy_with_fermi_level_in_mid_gap_eV": 2.38, "growth_for_these_energies": {"chemical_potentials_from_elements_at_0_K_eV": {"N": -0.67}, "in_equilibrium_with": ["the phases into which the crystal would decompose, in its place", "elemental Ge", "elemental Zn", "solid ZnGeN₂ from the Materials Project"]}, "unpaired_electrons": {"+3": 0, "+2": 1, "+1": 0, "0": 1, "-1": 0}, "capture_of_a_carrier": {"charge_before": 0, "captures": "hole", "zero_phonon_line_eV": 3.13, "relaxation_energy_eV": 0.67, "mean_phonon_energy_meV": 58, "huang_rhys_factor": 11.5, "classical_barrier_to_nonradiative_capture_eV": 2.26, "emission_peak_if_radiative_eV": 2.46, "emission_width_at_300_K_eV": 0.52}}, "ground_state": {"method": "r²SCAN", "program": "our DFT code", "energy_above_hull_meV_per_atom": 9, "magnetic_order": "none"}, "notes_on_the_results": {"notes": ["Aligned by the mean electrostatic potential, HSE06's valence-band top lies 0.70 eV below r²SCAN's, and its conduction-band bottom 0.25 eV above r²SCAN's, whose gap is 3.05 eV with the supercell's settings. Unless it is said below, a deep level stays put while those edges move, so its depth changes by that edge's shift.", "At a charge of +3, its nearest Si (at first 1.75 Å away) moves about 0.45 Å outwards, its nearest Ge (at first 1.86 Å away) moves about 0.4 Å outwards, and its 2 nearest Zn (at first 2.04 Å away) move about 0.3 Å outwards. At a charge of +2, with one unpaired electron and 45% of the atoms' spin on one Ge and two N, its nearest Si (at first 1.75 Å away) moves about 0.3 Å outwards, its nearest Ge (at first 1.86 Å away) moves about 0.05 Å outwards, and its 2 nearest Zn (at first 2.04 Å away) move about 0.2 Å outwards. At a charge of +1, its nearest Si (at first 1.75 Å away) moves about 0.1 Å outwards, its nearest Ge (at first 1.86 Å away) moves about 0.15 Å inwards, and its 2 nearest Zn (at first 2.04 Å away) move about 0.1 Å outwards. At a charge of 0, with one unpaired electron and 48% of the atoms' spin on one Ge and one Si, its nearest Si (at first 1.75 Å away) moves about 0.05 Å outwards, its nearest Ge (at first 1.86 Å away) moves about 0.05 Å inwards, and its 2 nearest Zn (at first 2.04 Å away) move about 0.1 Å inwards. At a charge of −1, its nearest Si (at first 1.75 Å away) moves by under 0.05 Å on average, its nearest Ge (at first 1.86 Å away) moves about 0.05 Å inwards, and its 2 nearest Zn (at first 2.04 Å away) move about 0.25 Å inwards.", "By these energies the crystal can't form from N₂ at 1000 K and 1 bar (−1.03 eV for N), so, of the growths that its competing phases allow, the one that needs the least of that gas is taken, whether or not it is the best. These energies put the crystal 9 meV per atom above its competing phases of other formulas, which is within the functional's error, so it is taken as level with them, which narrows the chemical potentials' range or fixes them.", "At a charge of 0 the defect can capture a hole from the valence-band top, which frees 3.13 eV. The atoms then move, by 3.5 amu^½ Å in mass-weighted distance, and give 0.67 eV to phonons, so the emission peaks at 2.46 eV. Of that relaxation, 0.18 eV is the correction for the cell's size, mostly for the ions' polarisation beyond it. The motion and its forces are only those within the cell. By the forces that set off that motion, the phonons' mean energy is 58 meV, and so the Huang–Rhys factor is 11. That makes the band 0.47 eV wide at half its height in the cold, and 0.52 eV at 300 K. The two states' parabolas cross 2.3 eV up, which is the classical barrier to capture without light. Any error in HSE06's gap passes into these energies. Stiff modes rule the phonons' mean energy, so the Huang–Rhys factor is a lower bound. In our tests in GaN, this method's emission peaks were 0.15 to 0.9 eV too low.", "With the Fermi level less than 0.28 eV above the valence-band top its energy is below zero, so it would form until it had pushed the Fermi level back.", "The level (+3/+2) lies inside r²SCAN's own valence band, and would leave the gap if it moved with that edge to HSE06's. The level (+2/+1) lies inside r²SCAN's own valence band, and would leave the gap if it moved with that edge to HSE06's. The charge +2 is stable by only 0.02 eV, which is within this method's error, so it may not be stable at all. HSE06 often makes so wide a gap too narrow, by a few tenths of an eV or, in the widest, by over 2 eV, so levels may lie further from one edge or both than is given, and one just inside the true gap may be missed. The edges' error also passes into the formation energies of charged states, and of those with a shallow or localised carrier.", "Another form of this crystal is 4 meV per atom lower, so this one may be unstable to a distortion that this supercell can't hold."]}, "run_times": {"this_property": ["Our DFT code, r²SCAN single point (8 atoms, 5×5×5 k-mesh): 5 s on 4 vCPUs (AMD EPYC).", "Our DFT code, HSE06 single point with band energies (8 atoms, 75 k-points, bands at 3 k-points): 25 s on 16 vCPUs (AMD EPYC).", "Our DFT code, r²SCAN single point with band energies (8 atoms, 245 k-points, bands at 4 k-points): 7 s on 4 vCPUs (AMD EPYC).", "Our DFT code, r²SCAN DFPT Γ-point phonons, permittivity and Born charges with their ground state (8 atoms, 5×5×5 k-mesh, further k-points of its own for the field's response): 21 s on 16 vCPUs (Intel Xeon).", "pydefect, finite-size charge corrections, 16 runs: 2 to 3 s each on 4 vCPUs (AMD EPYC), summing to 44 s.", "Its runs, timed or not, include those on the perfect crystal, and any on an element, but not those behind its hull of competing phases."]}}